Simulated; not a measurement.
{"formula": "Hf6AuSn2", "space_group": "P-62m", "property": "optical response and colour of a metal", "method": {"name": "r²SCAN", "program": "dft", "known_error": "In our tests on 21 metals, its reflectance near 633 nm missed the measured one by 4 percentage points in the median, but by 19 to 28 in copper, TiN and AuAl₂, and in an earlier test by 38 in VN."}, "notes": ["The spectrum is that of independent particles, without local fields or spin–orbit coupling. The free electrons' damping isn't calculated, but taken as 0.1 eV. The transitions between bands are smeared by 0.1 eV, and their lifetimes, which would smooth peaks and dips, are left out.", "A reflectance is a flat surface's at normal incidence, and the colour is that of its mirror reflection in daylight. They and ε are means over polarisations. The film is free-standing and has that mean ε, and the sunlight is AM1.5G. The sphere is far smaller than the wavelength, and a value for a range is a mean over photon energy.", "The lowest plasmon is taken as the first energy at which ε₁ rises through zero with an ε₂ under 2, or under 5 if that zero is sharp. The strongest peak of energy loss can lie far higher. Over 8 eV ε₁ often grazes zero, so the plasmon can be many eV wide, and another zero could have counted. Its energy hasn't been tested against measurement."], "structure": {"cell": {"a": 7.858, "c": 3.625}, "sites": [["Hf", "3f", 0.3993, 0, 0], ["Hf", "3g", 0.7403, 0, 0.5], ["Au", "1a", 0, 0, 0], ["Sn", "2d", "1/3", "2/3", 0.5]], "relaxed_in": "r²SCAN", "starting_structure": "a calculated one from the Alexandria database"}, "values": {"unscreened_plasma_energy_of_free_electrons_eV": 3.65, "least_unscreened_plasma_energy_over_polarisations_eV": 1.75, "polarisation_of_plasmon_and_onset": "along c", "lowest_plasmon_eV": 15.94, "interband_onset_eV": null, "reflectance_percent": {"450 nm": 48, "550 nm": 53, "633 nm": 56, "650 nm": 57}, "permittivity_at_633_nm": {"ε1": -0.2, "ε2": 23}, "interband_ε2": {"0.5 eV": 52, "0.75 eV": 26, "1 eV": 25, "1.25 eV": 20, "1.5 eV": 25, "2 eV": 22, "3 eV": 12, "5 eV": 9.3}, "plasmonic_quality_−ε1/ε2_at_633_nm": 0.01, "colour_CIELAB": {"L*": 78, "a*": -1, "b*": 6, "C*": 6}, "sunlight_absorbed_by_an_opaque_piece_percent": 45, "daylight_through_a_10_nm_film_percent": 24, "width_of_hyperbolic_range_eV": 0.0, "absorption_of_a_small_sphere_in_water_um2_per_um3": {"400 to 700 nm": 16, "700 to 1350 nm": 4.7}, "mean_interband_ε2_from_800_to_2500_nm": 26}, "ground_state": {"method": "r²SCAN", "program": "dft", "energy_above_hull_meV_per_atom": 17, "magnetic_order": "none"}, "notes_on_the_results": {"notes": ["The free electrons' plasma energy is 3.65 eV (1.7 across c and 5.8 along c). The plasmon is given for light polarised along c, where the crystal conducts best. That polarisation's ε₁ first rises through zero at 1.45 eV, but with an ε₂ of 18 that is too damped to count as a plasmon. The lowest zero that is sharp, or has little loss, is the plasmon at 15.94 eV.", "Up to 8 eV, the mean ε₂ of the transitions between bands has a local peak of 28 at 1.7 eV. For light polarised along c, the ε₂ of the transitions between bands is already over 1 at 0.3 eV, the lowest energy that is looked at, so no onset is given. A clear window, in which it stays under 1 just above the plasmon, is looked for only where the plasmon lies under 5 eV.", "At 633 nm, by axis, ε is 0.77 + 23i across c and −2.1 + 22i along c.", "The absorption of a small sphere of it in water has no strong, clear peak between 0.5 and 5 eV, but rises to 50 μm² per μm³ by 5 eV. The sphere's plasmon needs ε₁ near −3.5 and a small ε₂.", "From 1.81 eV to 3.22 eV, ε₁ is negative for one polarisation and positive for another, and that is the widest of several such stretches. But to count as hyperbolic it has to be larger in size than ε₂ in both, and no such range is 0.05 eV wide. Within that stretch it comes nearest at 2.92 eV, where ε is 2.2 + 13i across c and −1.6 + 9.4i along c."]}, "run_times": {"this_property": ["r²SCAN single point with independent-particle optics (9 atoms, 432 k-points, 190 bands, k·p interpolation between the k-points): 4.5 min on 4 vCPUs (Intel Xeon)."]}}